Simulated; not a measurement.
{"material": "ZrO2 with Gd on 6.25% of the cation sites, Ce on 3.12% of the cation sites and compensating vacancies on 1.56% of the O sites, stress-free", "series": ["Fluorite oxides with 2 Gd on cation sites, 1 Ce on cation sites and 1 anion vacancy, in a cell of 32 formula units, stress-free: the host changes", "ZrO2 with 2 X on cation sites, 1 Ce on cation sites and 1 anion vacancy, in a cell of 32 formula units, stress-free: the element X changes", "ZrO2 with 2 Gd on cation sites, 1 X on cation sites and 1 anion vacancy, in a cell of 32 formula units, stress-free: the element X changes", "ZrO2 with 2n Gd on cation sites, n Ce on cation sites and n anion vacancies, in a cell of 32 formula units, stress-free: the number n changes"], "method": "Plane-wave PAW DFT in our DFT code, with static nuclei, in a neutral periodic cell of 32 formula units, Zr29Gd2CeO63. Structures were searched with the learned potential PET-MAD, which also proposed the steps, and relaxed on r²SCAN+rVV10's forces at the k-point (¼, ¼, ¼). Values in r²SCAN, PBEsol and LDA are each relaxed again in that functional, on its own lattice, and HSE06's are single points on the r²SCAN+rVV10 structures. Energies, gaps and charges are taken on four k-points that include Γ, after a search for lower electronic states, which also tries spin in the main method, and in the others if the gap is narrow. A gap is between the last filled and the first empty level there, a defect's included. The smooth cutoff is centred at 570 eV, or 510 eV in HSE06. The cell's edges are free and its angles held, but for the monoclinic phase's own. The polar phase's long axis is a, its polar and spacer layers alternate along b, and its polar axis is c. Space groups are those of the pure oxides. Each phase was tested for a plateau by relaxing its atoms further, towards 0.001 eV/Å, and then its cell if they moved, and any fall of over 0.5 meV per formula unit was kept. The cations are in one fixed quasi-random arrangement. The 4f shell of Gd is held in the core. Coordinations are Hoppe's effective ones, with their weighted bond lengths. PET-MAD tried each compensating vacancy or guest anion on each site in turn, separately in each stress-free phase. The search for the tetragonal phase leans against forms in which Hf and Zr lose their eighth bond, and of two searches for a sevenfold phase, one that keeps it whole is preferred to one that half collapses. Two cells' levels are lined up by the mean electrostatic potential at their O atoms. There is no vibrational, surface or interface energy.", "known_errors": ["The checks against measurements give mean differences, for r²SCAN+rVV10 unless another method is named. Our marks were set beforehand. A value's is in brackets, and changes between compositions or stresses have to be within 50% of their size, with 80% going the right way.", "The polar phase's lattice constants, against measured ones of HfO2 with Ce, Y or Zr and of ZrO2: 0.6% off on 16 values (mark 1%). This met our marks.", "The HSE06 gap, against a film of Hf0.5Zr0.5O2: 6% too high on 1 value (mark 10%). This met our marks.", "The tetragonal phase's energy over the monoclinic's at 0 K, against the heats of that change in hot HfO2 and ZrO2: 28% too high on 2 values (mark 30%); the change is 98% off. This missed our marks.", "Whether the dopants with which one lab found a high remanent polarisation (Y, La, Sr, Ba, Nd, Sm and Er) favour polar over monoclinic HfO2, at 6.25%, more than those with a low one (Al, Ga, In, Mg, Co and Ni): 42 of 42 pairs go the right way. This met our marks. The order within either group wasn't tested.", "Which way HfO2's phases move with more Y, Sr, Ba, Mg or Ce, against experiment: 5 of 6 go the right way. This met our marks. The wrong one is Mg's.", "Other dopants weren't checked, nor the effects of vacancies or strain.", "VASP's r²SCAN+rVV10 differs by 6% on 23 energies (of 36 meV per formula unit on average).", "In undoped crystals, on 33 energies (of 47 meV per formula unit on average), the differences from the RPA are 6% for r²SCAN+rVV10, 33% for r²SCAN, 13% for PBEsol, 35% for LDA and 50% for HSE06.", "A doped cell's stress-free phases are searched twice, the second time harder. So a lower form may remain.", "Another quasi-random arrangement of the dopants changed 84 energies between phases by 24% on average, and 28 meV per formula unit at most."], "energy_over_the_polar_phase_meV_per_formula_unit": {"monoclinic (P2₁/c)": {"r²SCAN+rVV10": -12.9, "r²SCAN": -27.3, "PBEsol": -28.9, "LDA": -15.8, "HSE06": -37.8, "methods_agree_on_the_sign": "yes"}, "antipolar orthorhombic (Pbca)": {"r²SCAN+rVV10": -5.3, "r²SCAN": -3.0, "PBEsol": -4.0, "LDA": -3.9, "HSE06": -2.4, "methods_agree_on_the_sign": "yes"}, "tetragonal (P4₂/nmc)": {"r²SCAN+rVV10": -4.8, "r²SCAN": 1.7, "PBEsol": -5.8, "LDA": -24.9, "HSE06": 1.4, "methods_agree_on_the_sign": "too close to tell"}}, "lowest_of_these": {"r²SCAN+rVV10": "monoclinic", "r²SCAN": "monoclinic", "PBEsol": "monoclinic", "LDA": "tetragonal", "HSE06": "monoclinic"}, "r²SCAN+rVV10_over_the_polar_phase_in_two_other_quasi_random_arrangements_searched_once_meV_per_formula_unit": [{"monoclinic": -22.8, "antipolar": -6.9, "tetragonal": -13.9}, {"monoclinic": -8.1, "antipolar": 1.2, "tetragonal": -3.5}], "changes": {"from": "ZrO2, stress-free", "the monoclinic (P2₁/c) phase's energy over the polar phase's, in meV per formula unit": {"r²SCAN+rVV10": 21.3, "r²SCAN": 23.1, "PBEsol": 23.8, "LDA": 23.7, "HSE06": 24.9, "methods_agree_on_the_sign": "yes"}, "the antipolar orthorhombic (Pbca) phase's energy over the polar phase's, in meV per formula unit": {"r²SCAN+rVV10": 8.5, "r²SCAN": 7.0, "PBEsol": 7.2, "LDA": 9.3, "HSE06": 5.0, "methods_agree_on_the_sign": "yes"}, "the tetragonal (P4₂/nmc) phase's energy over the polar phase's, in meV per formula unit": {"r²SCAN+rVV10": -31.6, "r²SCAN": -28.7, "PBEsol": -31.8, "LDA": -35.0, "HSE06": -30.3, "methods_agree_on_the_sign": "yes"}, "the polar phase's gap, in eV": {"r²SCAN+rVV10": -2.34, "r²SCAN": -2.36, "PBEsol": -2.04, "LDA": -2.04, "HSE06": -1.92, "methods_agree_on_the_sign": "yes"}, "the polar phase's last filled and first empty levels, in eV": {"HSE06": [0.01, -1.91]}}, "phases": {"polar orthorhombic (Pca2₁)": {"search": "PET-MAD relaxed 91 starts, of which 91 kept this phase, and r²SCAN+rVV10 refined 18.", "r²SCAN+rVV10": {"a_b_c_A": [5.291, 5.094, 5.128], "volume_per_cation_site_A3": 34.55, "by_element": {"Gd": {"coordination": 6.9, "bond_A": 2.316, "bader_charge_e": 2.21}, "Zr": {"coordination": 6.6, "bond_A": 2.144, "bader_charge_e": 2.69}, "Ce": {"coordination": 6.5, "bond_A": 2.272, "bader_charge_e": 2.37}, "O": {"coordination": 3.4, "bond_A": 2.153, "bader_charge_e": -1.34}}, "mean_anion_shifts_from_fluorite_A": {"tetragonal_along_a": 0.336, "polar_along_c": 0.257, "antipolar_along_c": 0.25}, "rms_shift_from_the_pure_phase_A": 0.14}, "r²SCAN": {"a_b_c_A": [5.306, 5.106, 5.142]}, "PBEsol": {"a_b_c_A": [5.275, 5.084, 5.115]}, "LDA": {"a_b_c_A": [5.228, 5.049, 5.076]}, "gap_eV": {"r²SCAN+rVV10": 2.06, "r²SCAN": 2.04, "PBEsol": 1.83, "LDA": 1.86, "HSE06": 3.6}, "lowest_sites_found": [{"what": "anion vacancy", "bonded_sites": ["Ce", "Zr", "Zr"], "nearest_dopant_A": 2.0}]}, "monoclinic (P2₁/c)": {"search": "PET-MAD relaxed 91 starts, of which 91 kept this phase, and r²SCAN+rVV10 refined 16.", "r²SCAN+rVV10": {"a_b_c_A": [5.309, 5.16, 5.254], "angles_deg": [90.0, 90.0, 98.6], "volume_per_cation_site_A3": 35.58, "by_element": {"Gd": {"coordination": 6.7, "bond_A": 2.299, "bader_charge_e": 2.2}, "Zr": {"coordination": 6.6, "bond_A": 2.142, "bader_charge_e": 2.68}, "Ce": {"coordination": 6.0, "bond_A": 2.25, "bader_charge_e": 2.38}, "O": {"coordination": 3.4, "bond_A": 2.151, "bader_charge_e": -1.34}}}, "r²SCAN": {"a_b_c_A": [5.348, 5.185, 5.251], "angles_deg": [90.0, 90.0, 98.9]}, "PBEsol": {"a_b_c_A": [5.314, 5.16, 5.234], "angles_deg": [90.0, 90.0, 99.1]}, "LDA": {"a_b_c_A": [5.257, 5.116, 5.202], "angles_deg": [90.0, 90.0, 98.9]}, "gap_eV": {"r²SCAN+rVV10": 2.15, "r²SCAN": 2.09, "PBEsol": 1.86, "LDA": 1.91, "HSE06": 3.64}, "last_filled_and_first_empty_levels'_shifts_from_the_polar_phase_eV": {"HSE06": [0.0, 0.04]}, "lowest_sites_found": [{"what": "anion vacancy", "bonded_sites": ["Ce", "Zr", "Zr"], "nearest_dopant_A": 2.1}]}, "antipolar orthorhombic (Pbca)": {"search": "PET-MAD relaxed 91 starts, of which 91 kept this phase, and r²SCAN+rVV10 refined 18.", "r²SCAN+rVV10": {"a_b_c_A": [5.282, 5.075, 5.137], "volume_per_cation_site_A3": 34.42, "by_element": {"Gd": {"coordination": 6.8, "bond_A": 2.311, "bader_charge_e": 2.21}, "Zr": {"coordination": 6.7, "bond_A": 2.147, "bader_charge_e": 2.68}, "Ce": {"coordination": 6.7, "bond_A": 2.284, "bader_charge_e": 2.4}, "O": {"coordination": 3.4, "bond_A": 2.154, "bader_charge_e": -1.34}}}, "r²SCAN": {"a_b_c_A": [5.292, 5.088, 5.15]}, "PBEsol": {"a_b_c_A": [5.268, 5.064, 5.124]}, "LDA": {"a_b_c_A": [5.229, 5.029, 5.084]}, "gap_eV": {"r²SCAN+rVV10": 2.36, "r²SCAN": 2.31, "PBEsol": 2.08, "LDA": 2.14, "HSE06": 3.9}, "last_filled_and_first_empty_levels'_shifts_from_the_polar_phase_eV": {"HSE06": [-0.1, 0.2]}, "lowest_sites_found": [{"what": "anion vacancy", "bonded_sites": ["Zr", "Zr", "Zr"], "nearest_dopant_A": 3.6}]}, "tetragonal (P4₂/nmc)": {"search": "PET-MAD relaxed 91 starts, of which 91 kept this phase, and r²SCAN+rVV10 refined 11.", "r²SCAN+rVV10": {"a_b_c_A": [5.188, 5.118, 5.128], "volume_per_cation_site_A3": 34.04, "by_element": {"Gd": {"coordination": 7.8, "bond_A": 2.345, "bader_charge_e": 2.22}, "Zr": {"coordination": 6.7, "bond_A": 2.156, "bader_charge_e": 2.69}, "Ce": {"coordination": 7.8, "bond_A": 2.318, "bader_charge_e": 2.42}, "O": {"coordination": 3.4, "bond_A": 2.171, "bader_charge_e": -1.35}}, "rms_shift_from_the_pure_phase_A": 0.15, "share_of_Hf_and_Zr_with_eight_bonds_of_those_that_vacancies_allow": 0.99}, "r²SCAN": {"a_b_c_A": [5.213, 5.129, 5.139]}, "PBEsol": {"a_b_c_A": [5.163, 5.104, 5.116]}, "LDA": {"a_b_c_A": [5.105, 5.065, 5.076]}, "gap_eV": {"r²SCAN+rVV10": 2.55, "r²SCAN": 2.49, "PBEsol": 2.28, "LDA": 2.33, "HSE06": 4.05}, "last_filled_and_first_empty_levels'_shifts_from_the_polar_phase_eV": {"HSE06": [-0.14, 0.31]}, "lowest_sites_found": [{"what": "anion vacancy", "bonded_sites": ["Zr", "Zr", "Zr", "Zr"], "nearest_dopant_A": 4.0}]}, "non-polar orthorhombic (Pbcn)": {"search": "PET-MAD relaxed 147 starts, of which 0 kept this phase, and r²SCAN+rVV10 refined 2.", "not_found": "In r²SCAN+rVV10 it relaxed to a structure nearer to the tetragonal phase. It ended 0.13 Å rms from the pure tetragonal phase, with 0 atoms over 0.7 Å from its sites, and 8% of the way to the polar phase. That end lies at +6.3 meV per formula unit from the polar phase."}}, "r²SCAN+rVV10_structure_of_the_polar_phase": {"cell_A": [[10.581, 0.0, 0.0], [0.0, 10.188, 0.0], [0.0, 0.0, 10.256]], "fractional_positions": {"Gd": "0.0118 0.0050 0.0023; 0.5033 0.5012 0.5008", "Zr": "0.0139 0.0087 0.4983; 0.9816 0.2438 0.2513; 0.9823 0.2440 0.7492; 0.0158 0.5110 0.9976; 0.0093 0.5089 0.5051; 0.9844 0.7421 0.2505; 0.9830 0.7421 0.7488; 0.2367 0.0120 0.2523; 0.2329 0.0087 0.7452; 0.2600 0.2329 0.9830; 0.2639 0.2380 0.4979; 0.2357 0.5120 0.7487; 0.2674 0.7442 0.9987; 0.2617 0.7500 0.5065; 0.5173 0.0079 0.0020; 0.5157 0.0045 0.5036; 0.5051 0.2356 0.2553; 0.4874 0.2408 0.7525; 0.5165 0.5099 0.9941; 0.4876 0.7455 0.2500; 0.4859 0.7436 0.7502; 0.7404 0.0057 0.2505; 0.7357 0.0087 0.7513; 0.7661 0.2459 0.0013; 0.7666 0.2411 0.5007; 0.7312 0.5109 0.2484; 0.7340 0.5100 0.7485; 0.7670 0.7387 0.9959; 0.7621 0.7410 0.4995", "Ce": "0.2377 0.5060 0.2602", "O": "0.1454 0.1530 0.1289; 0.1157 0.1475 0.3748; 0.1331 0.1456 0.6221; 0.1222 0.1504 0.8668; 0.0725 0.4052 0.1753; 0.1695 0.4073 0.4440; 0.0680 0.4121 0.6874; 0.1885 0.4117 0.9364; 0.1311 0.6529 0.1236; 0.1096 0.6442 0.3801; 0.1323 0.6448 0.6263; 0.1166 0.6413 0.8735; 0.0728 0.9107 0.1984; 0.1867 0.9176 0.4344; 0.0679 0.9084 0.6753; 0.1899 0.9039 0.9180; 0.3885 0.1385 0.1243; 0.3724 0.1057 0.3764; 0.3850 0.1133 0.6236; 0.3669 0.1016 0.8726; 0.3896 0.3547 0.3671; 0.3278 0.3523 0.6595; 0.4262 0.3432 0.9256; 0.3895 0.6107 0.1243; 0.3585 0.6277 0.3760; 0.3755 0.6178 0.6327; 0.3669 0.6087 0.8763; 0.3240 0.8542 0.1702; 0.4342 0.8450 0.4279; 0.3232 0.8505 0.6750; 0.4385 0.8414 0.9288; 0.6421 0.1403 0.1273; 0.6184 0.1363 0.3799; 0.6366 0.1447 0.6284; 0.6123 0.1441 0.8797; 0.5585 0.4050 0.1664; 0.6701 0.3883 0.4082; 0.5738 0.4034 0.6888; 0.6833 0.4104 0.9284; 0.6350 0.6426 0.1228; 0.6174 0.6464 0.3703; 0.6342 0.6457 0.6271; 0.6180 0.6454 0.8737; 0.5691 0.9129 0.1804; 0.6838 0.9076 0.4284; 0.5680 0.9110 0.6804; 0.6838 0.9113 0.9310; 0.8815 0.1160 0.1338; 0.8664 0.1070 0.3783; 0.8859 0.1070 0.6258; 0.8588 0.1163 0.8717; 0.8187 0.3489 0.1755; 0.9276 0.3440 0.4260; 0.8216 0.3470 0.6707; 0.9360 0.3411 0.9296; 0.8849 0.6075 0.1246; 0.8614 0.6048 0.3755; 0.8817 0.6094 0.6260; 0.8663 0.5990 0.8744; 0.8225 0.8450 0.1714; 0.9316 0.8411 0.4289; 0.8167 0.8438 0.6769; 0.9276 0.8285 0.9201"}}, "run_times": ["one phase's search with PET-MAD, and its r²SCAN+rVV10 relaxations in our DFT code, 20 runs (95 atoms): 487 to 2,641 s each on 8 vCPUs (AMD EPYC, Intel Xeon).", "tighter r²SCAN+rVV10 relaxations of the phases in our DFT code, 12 runs (95 atoms): 47 to 215 s each on 8 vCPUs (AMD EPYC, Intel Xeon).", "r²SCAN+rVV10 single points in our DFT code, with a search for lower electronic states and Bader charges (95 atoms): 2,752 s on 8 vCPUs (Intel Xeon).", "the phases, bands and saddle relaxed again in r²SCAN, in our DFT code, with steps from PET-MAD (95 atoms): 1,901 s on 8 vCPUs (Intel Xeon).", "tighter r²SCAN relaxations of the phases in our DFT code (95 atoms): 429 s on 8 vCPUs (Intel Xeon).", "r²SCAN single points in our DFT code, with a search for lower electronic states (95 atoms): 825 s on 8 vCPUs (Intel Xeon).", "the phases, bands and saddle relaxed again in PBEsol, in our DFT code, with steps from PET-MAD (95 atoms): 1,789 s on 8 vCPUs (AMD EPYC).", "tighter PBEsol relaxations of the phases in our DFT code (95 atoms): 151 s on 8 vCPUs (AMD EPYC).", "PBEsol single points in our DFT code, with a search for lower electronic states (95 atoms): 372 s on 8 vCPUs (AMD EPYC).", "the phases, bands and saddle relaxed again in LDA, in our DFT code, with steps from PET-MAD (95 atoms): 1,896 s on 8 vCPUs (Intel Xeon).", "tighter LDA relaxations of the phases in our DFT code (95 atoms): 279 s on 8 vCPUs (Intel Xeon).", "LDA single points in our DFT code, with a search for lower electronic states (95 atoms): 507 s on 8 vCPUs (Intel Xeon).", "HSE06 single points in our DFT code, with a search for lower electronic states (95 atoms): 3,007 s on 16 vCPUs (Intel Xeon).", "r²SCAN+rVV10 single points in our DFT code, with a search for lower electronic states, 2 runs (95 atoms): 247 to 582 s each on 8 vCPUs (Intel Xeon)."]}